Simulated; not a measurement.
{"material": "amorphous SiO₂/largely crystalline HfO₂ with an oxide layer of 75% Th and 25% Mo", "family": "dipole layers between amorphous silica and largely crystalline hafnia", "design": {"dopant": "Mo", "codopant": "Th", "share": 75}, "added_cations_1e14_per_cm2": {"Mo": 1.81, "Th": 5.44}, "method": "Learned potentials made this structure. NEP89 quenched the two films, and PET-MAD relaxed them, and then, with every mass set to 25 u, melted the middle of the stack at 5000 K, held it at 3200 K for 4.5 ps, cooled it to 1400 K in 9 ps and then to 100 K, and relaxed it. r²SCAN at 500 eV (PAW, Γ point, dipole correction) then relaxed it for up to 12 steps, towards 0.12 eV/Å. Atoms tagged 0 stayed where the potentials put them, and those tagged 2 moved as one body. The undoped stacks' and crystalline oxides' values were calculated beforehand in the DFT code, with the same PAW files. A threshold shift is the vacuum step of a blank, which is the same stack with a layer of HfO₂, less this stack's.", "check_against_measurements": "This method missed its check: for six elements, differences between mean shifts were 0.32 V off, where 0.25 was allowed and predicting no change gives 0.44. That supports a large change's direction, and not its size. The other quantities are unchecked. No measured shift was compared for Mo. No measured shift was compared for Th.", "limits": "There is no silicon channel, gate metal or fixed charge, and the layer was put at the interface by hand. The potentials have no explicit long-range electrostatics. PET-MAD's energies favour large dipoles more than r²SCAN's do, so it probably exaggerates differences between layers. The slab's free faces can set its gap. The melt's height is fixed by an assumed volume for each oxide, which the added thickness mostly repeats.", "note": "This is one small glass. Its step scatters from glass to glass by 0.6 to 1.2 V, depending on the layer, so only the mean of many is a prediction. A state's shares are as the DFT code divides it among the atoms, and another division would give other shares.", "zero_of_the_shifts": "The blank only adds HfO₂ to HfO₂, which should shift nothing, yet its vacuum step lies 0.26 ± 0.05 V from that of the stack with no layer, for an unknown cause. So the zero of these shifts is unsure by about that much, and those from the blank were mostly more negative than the measured ones.", "threshold_shift_of_all_cells_V": {"mean": -0.302, "standard_error": 0.068, "cells": 125, "mean_from_the_stack_with_no_layer": -0.033}, "r2SCAN": {"vacuum_step_hafnia_less_silica_eV": -1.899, "slab_gap_eV": 1.622, "highest_filled_state_shares": {"Si": 0.03, "O": 0.95, "Hf": 0.0, "Th": 0.02, "Mo": 0.0}, "lowest_empty_state_shares": {"Si": 0.01, "O": 0.38, "Hf": 0.02, "Th": 0.0, "Mo": 0.58}, "threshold_shift_V": -0.243, "largest_force_left_eV_per_angstrom": 0.075, "dopants": {"Mo": {"effective_coordination_number": 4.2, "oxygen_bond_angstrom": 1.815, "share_of_its_oxygens_on_Si": 0.3, "share_of_its_oxygens_on_Hf": 0.5}, "Th": {"effective_coordination_number": 6.21, "oxygen_bond_angstrom": 2.345, "share_of_its_oxygens_on_Si": 0.42, "share_of_its_oxygens_on_Hf": 0.61}}, "Si_O_Si_bridges": 40, "oxygens_on_one_Si": 16, "O_O_bonds": 0}, "structure_from_the_learned_potentials": {"cell_angstrom": [10.5, 10.5, 30.0], "elements": "Si Si O O O Si O Si Si O O Si O O Si O O O O O O Si O O Si Si Si Si O O O Si O O O O Si O Si O O O O O Si O O O Si O O Si O Si O O Si O O O Si O Si O O O O O Si O Si O Hf O Hf O O O O O O O O O Hf Hf Hf Hf O O O O O O O Hf Hf Hf O O O O O Hf Hf O O O O Hf O Hf O O O Hf O Hf Hf O Hf O O Hf O O O O Hf Hf Hf O Hf O O O O O Hf O Hf O O O O O Th O O O Th O O Th O O Th O O Mo O O Th Mo Th O O O O O", "tags": "11010011101110000100101101000010011000100000001101111100010111110011101111111111112121212122211211222122222122221212212212121221212111212111122211111111111111111111111111", "positions_angstrom": [[8.276, 4.944, 15.331], [3.255, 7.624, 11.581], [6.332, 1.3, 5.132], [2.894, 6.774, 12.941], [5.314, 8.679, 8.339], [4.929, 1.329, 5.986], [4.53, 0.165, 9.845], [7.793, 3.009, 10.191], [9.966, 9.297, 13.611], [9.841, 3.925, 6.859], [6.698, 1.866, 9.871], [8.875, 10.421, 16.242], [1.144, 2.786, 11.308], [1.359, 10.039, 5.379], [8.41, 9.022, 7.326], [3.289, 8.158, 5.559], [5.456, 6.79, 6.355], [7.29, 4.045, 11.346], [3.045, 9.826, 7.572], [9.927, 9.384, 6.897], [3.758, 6.67, 10.314], [8.284, 3.799, 7.321], [0.623, 0.453, 10.173], [9.797, 0.473, 17.447], [10.483, 0.13, 6.024], [6.832, 4.696, 12.737], [7.74, 1.018, 5.906], [6.879, 6.454, 7.05], [4.402, 2.863, 6.066], [0.426, 1.409, 6.894], [0.64, 10.228, 12.758], [3.821, 6.833, 6.338], [3.861, 0.31, 5.295], [4.614, 2.394, 11.183], [7.992, 4.391, 13.832], [8.003, 7.577, 6.721], [0.567, 2.962, 7.285], [3.082, 6.84, 7.816], [0.212, 2.059, 10.203], [7.867, 2.301, 6.893], [8.279, 9.181, 8.918], [9.19, 0.723, 5.153], [6.716, 6.516, 8.669], [3.444, 5.372, 5.712], [4.472, 10.071, 8.345], [1.948, 3.514, 6.711], [9.88, 4.973, 15.631], [1.933, 8.572, 11.024], [2.856, 9.693, 5.941], [2.804, 4.55, 15.024], [9.161, 2.226, 10.603], [3.237, 5.75, 9.049], [6.699, 8.097, 10.734], [4.222, 3.113, 12.529], [8.104, 3.951, 8.912], [0.556, 2.949, 8.903], [3.469, 4.04, 6.661], [7.484, 0.762, 16.154], [7.447, 10.14, 6.688], [7.844, 3.161, 19.121], [5.523, 1.119, 10.733], [9.71, 10.284, 14.871], [1.696, 4.329, 11.299], [0.659, 5.181, 12.177], [3.98, 4.497, 8.166], [5.157, 0.792, 7.519], [2.01, 4.97, 9.83], [6.13, 0.373, 11.998], [1.46, 10.088, 11.257], [7.414, 4.981, 6.625], [6.725, 8.135, 9.183], [6.303, 6.204, 12.95], [7.41, 6.92, 20.625], [3.003, 7.29, 15.876], [7.784, 1.778, 20.626], [4.054, 4.169, 19.735], [9.306, 0.355, 20.812], [3.671, 7.351, 19.173], [9.386, 7.692, 21.083], [0.427, 7.339, 16.568], [5.396, 6.321, 17.105], [7.749, 3.938, 16.514], [2.377, 9.6, 24.86], [5.761, 7.825, 21.247], [2.375, 2.916, 23.334], [2.019, 4.078, 19.374], [5.874, 8.164, 23.34], [6.125, 0.607, 17.587], [4.125, 6.761, 22.854], [5.98, 2.561, 21.235], [9.376, 9.596, 24.864], [7.624, 9.283, 23.047], [2.374, 1.539, 24.806], [9.404, 2.833, 21.268], [7.513, 8.236, 19.157], [4.127, 0.25, 24.431], [3.396, 2.795, 15.963], [7.066, 7.48, 17.261], [2.375, 6.79, 24.809], [0.625, 9.283, 23.044], [0.628, 6.762, 22.853], [6.065, 5.468, 20.348], [0.625, 4.033, 23.041], [5.875, 2.916, 23.334], [7.626, 0.249, 24.432], [2.373, 4.348, 24.86], [7.624, 6.763, 22.853], [2.809, 9.93, 14.516], [4.124, 1.512, 22.85], [7.626, 5.499, 24.433], [0.628, 1.511, 22.848], [9.375, 2.915, 23.334], [1.191, 10.415, 19.86], [5.876, 4.344, 24.863], [4.104, 0.149, 19.999], [4.125, 5.5, 24.435], [7.626, 1.511, 22.849], [2.813, 9.227, 19.661], [0.626, 5.499, 24.432], [9.376, 6.786, 24.807], [0.484, 1.556, 20.748], [4.126, 4.034, 23.046], [2.354, 8.079, 21.278], [9.375, 8.165, 23.338], [0.111, 5.24, 19.641], [4.128, 9.286, 23.043], [9.375, 1.535, 24.802], [0.945, 7.908, 19.067], [2.376, 8.166, 23.337], [4.272, 2.062, 20.415], [0.626, 0.25, 24.43], [7.374, 0.433, 19.151], [4.217, 6.29, 20.746], [7.897, 5.908, 18.428], [5.875, 9.594, 24.868], [0.47, 2.713, 19.102], [9.376, 4.346, 24.861], [2.333, 2.601, 21.021], [4.084, 9.249, 16.072], [5.264, 2.131, 18.597], [0.742, 6.754, 20.774], [5.876, 1.534, 24.801], [7.626, 4.034, 23.044], [5.872, 6.785, 24.809], [5.449, 3.898, 13.25], [5.046, 3.816, 16.124], [9.45, 9.477, 19.078], [4.355, 0.779, 16.294], [8.663, 9.106, 12.761], [4.365, 8.652, 12.026], [6.444, 8.778, 12.754], [3.735, 2.049, 13.718], [3.074, 4.173, 12.175], [1.112, 5.956, 14.172], [2.65, 9.125, 17.567], [5.635, 9.16, 17.382], [9.483, 4.115, 18.016], [2.66, 0.564, 11.81], [5.294, 8.211, 14.865], [1.9, 7.279, 17.414], [8.465, 8.911, 16.785], [1.99, 5.566, 17.871], [4.788, 5.916, 14.898], [2.241, 0.816, 13.64], [5.943, 4.334, 18.226], [0.225, 7.934, 13.939], [7.518, 6.373, 15.539], [1.42, 1.879, 14.751], [2.669, 3.047, 17.712], [2.317, 5.472, 20.932]]}, "structure_after_r2SCAN": {"cell_angstrom": [10.5, 10.5, 30.0], "elements": "Si Si O O O Si O Si Si O O Si O O Si O O O O O O Si O O Si Si Si Si O O O Si O O O O Si O Si O O O O O Si O O O Si O O Si O Si O O Si O O O Si O Si O O O O O Si O Si O Hf O Hf O O O O O O O O O Hf Hf Hf Hf O O O O O O O Hf Hf Hf O O O O O Hf Hf O O O O Hf O Hf O O O Hf O Hf Hf O Hf O O Hf O O O O Hf Hf Hf O Hf O O O O O Hf O Hf O O O O O Th O O O Th O O Th O O Th O O Mo O O Th Mo Th O O O O O", "tags": "11010011101110000100101101000010011000100000001101111100010111110011101111111111112121212122211211222122222122221212212212121221212111212111122211111111111111111111111111", "positions_angstrom": [[8.328, 5.106, 15.328], [3.272, 7.69, 11.568], [6.332, 1.3, 5.132], [2.911, 6.872, 12.947], [5.314, 8.679, 8.339], [4.929, 1.329, 5.986], [4.517, 0.198, 9.838], [7.789, 3.045, 10.209], [9.984, 9.453, 13.639], [9.841, 3.925, 6.859], [6.68, 1.916, 9.893], [8.944, 10.645, 16.249], [1.114, 2.874, 11.333], [1.359, 10.039, 5.379], [8.41, 9.022, 7.326], [3.289, 8.158, 5.559], [5.456, 6.79, 6.355], [7.314, 4.112, 11.357], [3.045, 9.826, 7.572], [9.927, 9.384, 6.897], [3.739, 6.697, 10.318], [8.284, 3.799, 7.321], [0.643, 0.518, 10.209], [9.896, 0.684, 17.434], [10.483, 0.13, 6.024], [6.828, 4.771, 12.735], [7.74, 1.018, 5.906], [6.879, 6.454, 7.05], [4.402, 2.863, 6.066], [0.426, 1.409, 6.894], [0.677, 10.365, 12.786], [3.821, 6.833, 6.338], [3.861, 0.31, 5.295], [4.56, 2.475, 11.138], [7.967, 4.503, 13.865], [8.003, 7.577, 6.721], [0.567, 2.962, 7.285], [3.082, 6.84, 7.816], [0.205, 2.113, 10.227], [7.867, 2.301, 6.893], [8.279, 9.181, 8.918], [9.19, 0.723, 5.153], [6.716, 6.516, 8.669], [3.444, 5.372, 5.712], [4.472, 10.071, 8.345], [1.948, 3.514, 6.711], [9.944, 5.094, 15.587], [1.953, 8.655, 11.046], [2.856, 9.693, 5.941], [2.841, 4.697, 15.043], [9.152, 2.262, 10.632], [3.235, 5.761, 9.045], [6.707, 8.107, 10.731], [4.209, 3.21, 12.488], [8.104, 3.951, 8.912], [0.556, 2.949, 8.903], [3.469, 4.04, 6.661], [7.552, 0.985, 16.2], [7.447, 10.14, 6.688], [7.96, 3.392, 19.138], [5.479, 1.184, 10.729], [9.725, 10.503, 14.849], [1.669, 4.414, 11.299], [0.656, 5.301, 12.169], [3.98, 4.497, 8.166], [5.157, 0.792, 7.519], [1.989, 5.006, 9.812], [6.062, 0.478, 12.03], [1.5, 10.176, 11.286], [7.414, 4.981, 6.625], [6.732, 8.138, 9.178], [6.29, 6.281, 12.968], [7.523, 7.169, 20.652], [3.087, 7.478, 15.908], [7.896, 2.012, 20.638], [4.172, 4.39, 19.789], [9.423, 0.596, 20.818], [3.768, 7.565, 19.199], [9.509, 7.94, 21.106], [0.494, 7.456, 16.62], [5.527, 6.493, 17.104], [7.802, 4.151, 16.546], [2.493, 9.847, 24.886], [5.881, 8.072, 21.271], [2.491, 3.162, 23.361], [2.131, 4.3, 19.423], [5.991, 8.411, 23.366], [6.208, 0.791, 17.633], [4.241, 7.008, 22.88], [6.092, 2.789, 21.256], [9.493, 9.843, 24.891], [7.741, 9.53, 23.074], [2.491, 1.786, 24.833], [9.512, 3.064, 21.3], [7.642, 8.444, 19.16], [4.243, 0.497, 24.458], [3.469, 2.97, 16.005], [7.18, 7.674, 17.254], [2.492, 7.037, 24.836], [0.742, 9.53, 23.07], [0.744, 7.009, 22.879], [6.181, 5.734, 20.336], [0.741, 4.28, 23.068], [5.992, 3.163, 23.361], [7.743, 0.496, 24.459], [2.489, 4.595, 24.887], [7.74, 7.01, 22.88], [2.876, 10.03, 14.537], [4.24, 1.759, 22.877], [7.742, 5.746, 24.459], [0.744, 1.758, 22.875], [9.492, 3.162, 23.36], [1.301, 10.652, 19.866], [5.993, 4.591, 24.89], [4.217, 0.361, 20.027], [4.241, 5.746, 24.461], [7.743, 1.758, 22.876], [2.914, 9.462, 19.658], [0.742, 5.746, 24.458], [9.492, 7.033, 24.833], [0.599, 1.788, 20.773], [4.242, 4.281, 23.072], [2.467, 8.332, 21.296], [9.492, 8.412, 23.365], [0.243, 5.478, 19.668], [4.245, 9.533, 23.069], [9.492, 1.782, 24.829], [1.043, 8.133, 19.078], [2.493, 8.413, 23.363], [4.382, 2.276, 20.452], [0.743, 0.497, 24.457], [7.488, 0.647, 19.17], [4.332, 6.528, 20.776], [8.032, 6.116, 18.418], [5.991, 9.84, 24.895], [0.577, 2.959, 19.14], [9.492, 4.593, 24.888], [2.444, 2.826, 21.06], [4.189, 9.43, 16.101], [5.363, 2.332, 18.63], [0.866, 6.993, 20.798], [5.993, 1.781, 24.828], [7.742, 4.281, 23.071], [5.989, 7.032, 24.836], [5.448, 3.965, 13.216], [5.1, 4.007, 16.134], [9.565, 9.707, 19.087], [4.445, 0.959, 16.308], [8.699, 9.237, 12.768], [4.388, 8.715, 11.999], [6.462, 8.878, 12.714], [3.717, 2.163, 13.691], [3.056, 4.27, 12.166], [1.136, 6.102, 14.155], [2.737, 9.325, 17.578], [5.737, 9.342, 17.404], [9.585, 4.38, 18.031], [2.691, 0.649, 11.849], [5.38, 8.373, 14.87], [1.988, 7.467, 17.432], [8.55, 9.13, 16.784], [2.118, 5.763, 17.91], [4.834, 6.067, 14.918], [2.276, 0.9, 13.676], [6.037, 4.525, 18.256], [0.262, 8.113, 14.019], [7.66, 6.576, 15.528], [1.456, 1.934, 14.804], [2.793, 3.246, 17.764], [2.438, 5.712, 20.976]]}, "run_times": ["melt and quench of 2 cells with the learned potential PET-MAD, 64 runs (170 atoms): 2,316 to 6,025 s each on 4 vCPUs (AMD EPYC, Intel Xeon).", "r²SCAN relaxation, 127 runs (170 atoms): 137 to 1,621 s each on 16 vCPUs (AMD EPYC, Intel Xeon).", "HSE06 single point, 4 runs (170 atoms): 528 to 2,302 s each on 16 vCPUs (AMD EPYC, Intel Xeon)."]}